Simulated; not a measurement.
{"formula": "Cr5S6", "space_group": "P-31c", "property": "vacancy", "of": {"defect": "Cr vacancy", "site": ["Cr", "2a", 0, 0, 0.25], "charge": 0}, "method": {"name": "r²SCAN supercell, relaxed in a fixed cell", "program": "dft", "known_error": "In 25 pure metals the vacancy's energy was 0.3 eV from the measured one on average and up to 1.1 eV off; no alloy or metallic compound was checked, and of magnetic compounds only two oxides, whose O vacancies were 0.3 and 0.9 eV too high."}, "notes": ["It is in a ferrimagnetic supercell of 66 atoms that repeats every 10.4 Å.", "In the compound the chemical potential of Cr is at most its element's, and wherever it is lower, the vacancy costs less by as much.", "An element's sites are numbered in the order in which the structure lists them.", "The remaining notes are on the crystal's structure and ground state.", "Without a U, r²SCAN can turn an insulating sulfide or selenide with moments into a metal, as r²SCAN did GaV₄S₈ in our tests, though most such metals had no gap in HSE06 either.", "r²SCAN can give a metal moments that are too large, or that the real one lacks, and can choose the wrong order.", "r²SCAN's large moments on Cr made several metals' volumes over 5% too large in our tests."], "caution": "The crystal's structure or ground state is in some doubt; see the notes after the results.", "structure": {"cell": {"a": 6.026, "c": 11.624}, "sites": [["Cr", "2a", 0, 0, 0.25], ["Cr", "2b", 0, 0, 0], ["Cr", "2c", "1/3", "2/3", 0.25], ["Cr", "4f", "1/3", "2/3", -0.0075], ["S", "12i", 0.0093, 0.3382, 0.1195]], "relaxed_in": "r²SCAN", "starting_structure": "a measured one from the Crystallography Open Database"}, "values": {"formation_energy_with_its_atom_put_in_its_element_eV": 0.3, "the_same_with_no_atom_moved_eV": 0.54, "element_as": "antiferromagnetic bcc Cr (space group Im-3m)", "change_of_net_moment_muB": -4.3}, "ground_state": {"method": "r²SCAN", "program": "dft", "energy_above_hull_meV_per_atom": 0, "magnetic_order": "ferrimagnetic"}, "notes_on_the_results": {"notes": ["Of the sites that DFT relaxed, the cheapest is Cr1.", "Relaxing moves the nearest atoms: 6 S by 0.05 Å outwards; 2 Cr by 0.10 Å inwards.", "A learned potential (PET-OMat) gave DFT its first guesses, and found no other low minimum by pushing the atoms around this vacancy. Also relaxed: Cr3, 0.15 eV higher (its largest move is Cr's 0.09 Å); Cr2, 0.59 eV higher (its largest move is Cr's 0.21 Å); Cr4, 0.83 eV higher (its largest move is Cr's 0.14 Å). Part of that comparison is only on the relaxation's coarser k-points.", "The remaining notes are on the crystal's structure and ground state.", "The Cr ions lie on a symmetry axis and, by a rough count from the net moment, may have their d level partly filled, and no run started from a Jahn–Teller distortion that alternates from ion to ion. So r²SCAN could have missed a gap that needs such a distortion, or an order of the orbitals or charges."]}, "run_times": {"this_property": ["The learned potential PET-OMat, relaxations of a supercell with a vacancy (65 atoms, 4 defect positions): 63 s on 16 vCPUs (AMD EPYC).", "r²SCAN relaxation in a fixed cell, 5 runs (18 k-points, spin-polarised): from 52 s (65 atoms, 5 steps) to 70 s (65 atoms, 4 steps) on 16 vCPUs (AMD EPYC), summing to 5.2 min.", "r²SCAN single point, 8 runs (spin-polarised): from 23 s (22 atoms, 54 k-points) to 3.0 min (22 atoms, 432 k-points) on 16 vCPUs (AMD EPYC), summing to 12 min.", "Together these used 4.8 vCPU-hours.", "Its runs, timed or not, include those on the perfect crystal, but not any shared ones behind its element's energy."]}}